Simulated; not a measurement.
{"formula": "SrAu", "space_group": "Cmcm", "property": "orbital make-up of the electronic states", "method": {"name": "r²SCAN, with Löwdin's projections of the states", "program": "our DFT code", "known_error": "In our tests on 61 crystals, our DFT code and VASP agreed within 0.05 eV on a centre and 1 point on a share nine times in ten, but another choice of orbitals often changes a share by 10 to 60% of itself, and typically moves a centre by 0.1 eV, or by 0.3 for an early metal's d and 0.7 for a metal's p."}, "notes": ["Our DFT code projects the states on free atoms' orbitals, made orthogonal by Löwdin's method, and our own script averages over energy, so counts and shares are approximate.", "A shell's centre is the mean energy of the middle 80% of its filled states, over all its element's atoms, and its marks are the means around their 10% and 90% points. Its count includes its share of the bonds, so a formally empty shell has one too.", "Energies are from the Fermi level, and states are counted down to −12 eV. A shell may have gaps between its marks, so its centre is a mean and needn't be a level. Weight in a distant band can pull a mark far out, and the centre too.", "Densities of states are of both spins, and are converged to about 5%, except beside narrow peaks and in dips. Those at the Fermi level are averaged over about 0.1 eV, so beside a steep edge they take in its tail.", "The rest of the states lies in shells that aren't named, such as most elements' outer s, or in no orbital, as between the atoms. Most metals' empty p shells aren't projected on, so their neighbours' counts and shares take in part of that weight.", "The empty d shell of Sr is projected on for the shares, and not for the counts.", "The d shell of Sr is wide enough to take in part of the neighbours' states, so its weight at the Fermi level can be too high.", "These states are calculated without spin–orbit coupling, which would split Au 5d."], "values": {"filled_shells": {"Au 5d": {"electrons_per_atom": 9.9, "centre_eV": -4.71, "lower_mark_eV": -5.5, "upper_mark_eV": -3.9}}, "states_at_the_fermi_level_per_eV_per_atom": 0.62, "mean_states_per_eV_per_atom_in_ranges_from_the_fermi_level": {"−1.5 to 0 eV": 0.32, "−0.3 to 0 eV": 0.53, "0 to 0.3 eV": 0.6, "0 to 1.5 eV": 0.75}, "shares_at_the_fermi_level_percent": {"Sr 4d": 59, "Au 5d": 4, "the rest": 38}, "states_at_the_fermi_level_per_eV_per_atom_of_its_element": {"Sr 4d": 0.73, "Au 5d": 0.045}}, "structure": {"cell": {"a": 4.309, "b": 11.587, "c": 4.721}, "sites": [["Sr", "4c", 0, 0.1385, 0.25], ["Au", "4c", 0, 0.4229, 0.25]], "relaxed_in": "r²SCAN", "starting_structure": "a calculated one from the Alexandria database"}, "ground_state": {"method": "r²SCAN", "program": "our DFT code", "energy_above_hull_meV_per_atom": 0, "magnetic_order": "none"}, "notes_on_the_results": {"notes": ["Within 1.5 eV of the Fermi level the density of states, per eV and atom and averaged over about 0.1 eV, is highest (1.09) at +0.75 eV. It stays above half of that from +0.48 to +1.48 eV. Within 1.5 eV of the Fermi level it is lowest (0.095) at the lower end of that range."]}, "run_times": {"this_property": ["Our DFT code, r²SCAN single point with density of states, 2 runs (4 atoms, 648 k-points, 3,584-point k-mesh for the density of states): 14 s each on 16 vCPUs (AMD EPYC).", "Of these, the runs added for the analysis of the shells (methods run: r²SCAN) used 3.7 vCPU-minutes.", "Of these, the runs added for the analysis of the Fermi level (methods run: r²SCAN) used 3.7 vCPU-minutes.", "A calculation may also rest on runs that weren't added for it."]}}